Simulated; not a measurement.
{"formula": "NpSb2", "space_group": "Cmce", "property": "orbital make-up of the electronic states", "method": {"name": "r²SCAN+rVV10, with Löwdin's projections of the states", "program": "our DFT code", "known_error": "In our tests on 61 crystals, our DFT code and VASP agreed within 0.05 eV on a centre and 1 point on a share nine times in ten, but another choice of orbitals often changes a share by 10 to 60% of itself, and typically moves a centre by 0.1 eV, or by 0.3 for an early metal's d and 0.7 for a metal's p."}, "notes": ["Our DFT code projects the states on free atoms' orbitals, made orthogonal by Löwdin's method, and our own script averages over energy, so counts and shares are approximate.", "A shell's centre is the mean energy of the middle 80% of its filled states, over all its element's atoms, and its marks are the means around their 10% and 90% points. Its count includes its share of the bonds, so a formally empty shell has one too.", "Energies are from the Fermi level, and states are counted down to −12 eV, or −17 for Np 6d, Sb 5s and Sb 5p. A shell may have gaps between its marks, so its centre is a mean and needn't be a level. Weight in a distant band can pull a mark far out, and the centre too.", "In reality the 5f states of Np are much changed by spin–orbit coupling and by correlation, which are left out, so their figures are only a rough guide.", "Densities of states are of both spins, and are converged to about 5%, except beside narrow peaks and in dips. Those at the Fermi level are averaged over about 0.1 eV, so beside a steep edge they take in its tail.", "The rest of the states lies in shells that aren't named, such as most elements' outer s, or in no orbital, as between the atoms. Most metals' empty p shells aren't projected on, so their neighbours' counts and shares take in part of that weight.", "The d shell of Np is wide enough to take in part of the neighbours' states, so its weight in the filled states and at the Fermi level can be too high.", "These states are calculated without spin–orbit coupling, which would split Sb 5p.", "The remaining notes are on the crystal's structure and ground state.", "A partly filled 5f shell has several states in r²SCAN, and a calculation can end in one that is up to 0.1 eV per atom above the lowest, with another gap and another ranking of the magnetic orders. In our tests, r²SCAN's volumes for metals with moments on uranium, plutonium or americium ran from 6% too small to 15% too large.", "The ground state's moments on neptunium are the spins alone, without the orbital moments that spin–orbit coupling brings. The real moments on neptunium, and their order, may be quite different, and in many such metals they vanish.", "DFT can miss strong correlation in the 5f bands of neptunium, so the real states at the Fermi level may be quite different.", "r²SCAN+rVV10 can give a metal moments that are too large, or that the real one lacks, and can choose the wrong order."], "caution": "The crystal's structure or ground state is in some doubt; see the notes after the results.", "values": {"filled_shells": {"Np 6d": {"electrons_per_atom": 2.4, "centre_eV": null, "lower_mark_eV": null, "upper_mark_eV": -0.6}, "Np 5f": {"electrons_per_atom": 4.1, "centre_eV": -0.81, "lower_mark_eV": -1.5, "upper_mark_eV": -0.4}, "Sb 5s": {"electrons_per_atom": 1.5, "centre_eV": -9.1, "lower_mark_eV": -10.9, "upper_mark_eV": -5.4}, "Sb 5p": {"electrons_per_atom": 3.3, "centre_eV": -2.51, "lower_mark_eV": -5.7, "upper_mark_eV": -0.7}}, "states_at_the_fermi_level_per_eV_per_atom": 0.28, "mean_states_per_eV_per_atom_in_ranges_from_the_fermi_level": {"−1.5 to 0 eV": 1.43, "−0.3 to 0 eV": 0.59, "0 to 0.3 eV": 0.22, "0 to 1.5 eV": 0.8}, "shares_at_the_fermi_level_percent": {"Np 5f": 40, "Sb 5p": 39, "Np 6d": 16, "Sb 5s": 3, "the rest": 2}, "states_at_the_fermi_level_per_eV_per_atom_of_its_element": {"Np 6d": 0.13, "Np 5f": 0.34, "Sb 5s": 0.013, "Sb 5p": 0.16}}, "structure": {"cell": {"a": 6.221, "b": 6.096, "c": 17.869}, "sites": [["Np", "8f", 0, 0.1406, 0.1101], ["Sb", "8e", 0.25, 0.3778, 0.25], ["Sb", "8f", 0, 0.139, 0.4354]], "relaxed_in": "r²SCAN+rVV10", "starting_structure": "a calculated one from the Materials Project"}, "ground_state": {"method": "r²SCAN+rVV10", "program": "our DFT code", "energy_above_hull_meV_per_atom": 0, "magnetic_order": "antiferromagnetic"}, "notes_on_the_results": {"notes": ["Part of Np 6d lies far down, among the s bands, which pull its lower mark down to −9.0 eV, and can pull its centre too, which comes out at −2.87 eV, so neither is given as a value.", "Within 1.5 eV of the Fermi level the density of states, per eV and atom and averaged over about 0.1 eV, is highest (3.39) at −0.80 eV. It stays above half of that from −0.97 to −0.63 eV. Within 1.5 eV of the Fermi level it is lowest (0.20) at +0.10 eV.", "The remaining notes are on the crystal's structure and ground state.", "A distortion to a lower symmetry shifts atoms by up to 0.03 Å, which is averaged out in the structure that is given."]}, "run_times": {"this_property": ["Our DFT code, r²SCAN+rVV10 single point with density of states (24 atoms, 96 k-points, 480-point k-mesh for the density of states, spin-polarised): 36 min on 32 vCPUs (Intel Xeon)."]}}